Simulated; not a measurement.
{"formula": "Cu2CdSiSe2S2", "space_group": "C2", "property": "point defect", "of": {"defect": "Se vacancy"}, "method": {"name": "r²SCAN supercell at one k-point, searched from several starting structures in PBEsol, corrected for its size, and set against HSE06's band edges", "program": "VASP 6.6.1, with our DFT code for the band edges and the permittivity, and pydefect 0.10.1 for the correction", "known_error": "Seven anion vacancies' levels were 0.6 eV from measured ones on average; formation energies were 0.5 eV off for Schottky and Frenkel pairs, nearly all in halides, and a like calculation of neutral oxygen vacancies was 0.8 eV off."}, "notes": ["Charges from +2 to −2 were calculated, in a supercell of 48 atoms whose images lie 10.3 Å apart. There, at one mean-value k-point, away from Γ, VASP relaxed 14 defect structures with PBEsol, and then, with r²SCAN, the best at each charge that the defect held. A relaxation stops, often at its first step in the second functional, once it is predicted to gain under 4 meV more in the first or 8 meV in the second, and that gain is counted. One that runs out of steps may have up to 50 meV left. The size correction (after Kumagai and Oba) uses a static permittivity of 9.6 to 10.7 by axis.", "The remaining notes are on the crystal's structure and ground state.", "r²SCAN puts Cu's and Ag's filled d levels too high, so such a compound's gap is typically 0.6 to 1.1 eV too narrow, and can close."], "caution": "Some of these results are doubtful; see the notes after them.", "values": {"host_band_gap_eV": 1.86, "stable_charges": [2, 0, -1], "transition_levels": [{"charges": "+2/0", "above_valence_band_eV": 0.3, "below_conduction_band_eV": 1.56}, {"charges": "0/-1", "above_valence_band_eV": 1.73, "below_conduction_band_eV": 0.14}], "formation_energy_with_fermi_level_at_valence_band_top_eV": {"+2": 1.27, "+1": 2.2, "0": 1.87, "-1": 3.6, "-2": 5.64}, "formation_energy_with_fermi_level_in_mid_gap_eV": 1.87, "growth_for_these_energies": {"favours_the_defect": "most", "chemical_potentials_from_elements_at_0_K_eV": {"Se": -0.63}, "in_equilibrium_with": ["the phases into which the crystal would decompose, in its place", "solid CdSe from the Materials Project", "solid Cu₄Si from our own calculations", "solid Cd₄SiSe₆ from the Materials Project", "solid Cu₂CdSiSe₄ from the Materials Project"]}, "unpaired_electrons": {"+2": 0, "0": 0, "-1": 1}}, "structure": {"cell": {"a": 11.878, "b": 5.59, "c": 5.598, "beta": 117.18}, "sites": [["Cu", "4c", 0.2504, 0, 0.2791], ["Cd", "2a", 0, 0.4972, 0], ["Si", "2b", 0, 0.018, 0.5], ["Se", "4c", 0.1342, 0.7866, 0.8546], ["S", "4c", 0.1269, 0.2277, 0.4059]], "relaxed_in": "r²SCAN", "starting_structure": "a calculated one from the Open Quantum Materials Database"}, "ground_state": {"method": "r²SCAN", "program": "our DFT code", "energy_above_hull_meV_per_atom": 12, "magnetic_order": "none"}, "notes_on_the_results": {"notes": ["Aligned by the mean electrostatic potential, HSE06's valence-band top lies 0.65 eV below r²SCAN's, and its conduction-band bottom 0.13 eV above r²SCAN's, whose gap is 1.08 eV with the supercell's settings. Unless it is said below, a deep level stays put while those edges move, so its depth changes by that edge's shift.", "The level (+2/0) takes more than one electron at once (negative U), and there the charge +1 lies 0.63 eV higher.", "At a charge of +2, its nearest Si (at first 2.29 Å away) moves about 0.9 Å outwards, its 2 nearest Cu (at first 2.44 Å away) move about 0.55 Å outwards, and its nearest Cd (at first 2.65 Å away) moves about 0.55 Å outwards. At a charge of 0, one Cd atom nearby moves 1.1 Å towards the site, and then has 1 Si at 2.66 Å, 1 S at 2.71 Å, 1 Se at 2.77 Å and 1 Cu at 3.44 Å. At a charge of −1, with one unpaired electron and 41% of the atoms' spin on one Cd and one Si, one Cd atom nearby moves 1.9 Å towards the site, and then has 1 Si at 2.69 Å, 2 Cu at 2.76 to 2.85 Å and 1 Se at 3.26 Å.", "These energies put the crystal 12 meV per atom above its competing phases of other formulas, which is within the functional's error, so it is taken as level with them, which narrows the chemical potentials' range or fixes them.", "The level (+2/0) lies inside r²SCAN's own valence band, and would leave the gap if it moved with that edge to HSE06's. Only the nearest neighbours are listed, so longer bonds may be left out."]}, "run_times": {"this_property": ["Our DFT code, r²SCAN single point (8 atoms, 60 k-points): 9 s on 4 vCPUs (Intel Xeon 6975P-C).", "Our DFT code, HSE06 single point with band energies (8 atoms, 5×5×5 k-mesh, bands at 2 k-points): 2.1 min on 16 vCPUs (AMD EPYC).", "Our DFT code, r²SCAN single point with band energies (8 atoms, 128 k-points, bands at 4 k-points): 16 s on 4 vCPUs (AMD EPYC).", "Our DFT code, r²SCAN DFPT Γ-point phonons, permittivity and Born charges with their ground state (8 atoms, 128 k-points, 363-point k-mesh for the density and further k-points of its own for the field's response): 6.0 min on 4 vCPUs (Intel Xeon 6975P-C).", "pydefect, finite-size charge corrections, 14 runs: 2 to 3 s each on 4 vCPUs (AMD EPYC), summing to 31 s.", "Its runs, timed or not, include those on the perfect crystal, and any on an element, but not those behind its hull of competing phases."]}}